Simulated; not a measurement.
{"formula": "Al3BC3", "space_group": "P6_3/mmc", "property": "large polarons", "method": {"name": "r²SCAN, by Fröhlich's model and Feynman's solution of it, from the band masses, the Born charges and the vibrations at Γ", "program": "dft", "known_error": "In our tests on six simple semiconductors and halides, the electrons' coupling lay within 20% of the value that follows from measurements in five (listed by Devreese, arXiv:cond-mat/0004497) and was half of it in CuCl (whose measured phonon we took from memory), and holes, edges of d or f bands and compounds of Pb, Bi or Po weren't tested."}, "notes": ["Masses are in electron masses, at the polar phonons' energy from each band edge, and α is the Fröhlich coupling. The model leaves out short-range forces, which can trap a carrier whatever its α.", "The remaining notes are on the crystal's structure and ground state.", "The gap in r²SCAN is typically 20 to 30% too narrow, by our tests."], "caution": "The crystal's structure or ground state is in some doubt; see the notes after the results.", "values": {"electron_frohlich_coupling": 1.04, "electron_polaron_binding_meV": 77, "electron_polaron_mass_m_e": 0.82, "hole_frohlich_coupling": 1.37, "hole_polaron_binding_meV": 103, "hole_polaron_mass_m_e": 2.0, "mean_longitudinal_polar_phonon_meV": 73}, "structure": {"cell": {"a": 3.411, "c": 15.781}, "sites": [["Al", "2b", 0, 0, 0.25], ["Al", "4f", "1/3", "2/3", 0.1222], ["B", "2a", 0, 0, 0], ["C", "2c", "1/3", "2/3", 0.25], ["C", "4e", 0, 0, 0.091]], "relaxed_in": "r²SCAN", "starting_structure": "a calculated one from the Materials Project"}, "ground_state": {"method": "r²SCAN", "program": "dft", "energy_above_hull_meV_per_atom": 6, "magnetic_order": "none"}, "notes_on_the_results": {"notes": ["ε∞ is 6.15 and ε₀ is 14.9, and 1/ε∞ − 1/ε₀, as a mean over directions, is 0.0880. The longitudinal polar modes that screen most lie between 27 and 106 meV. One mean stands for them only roughly.", "Electrons, at M: the conductivity mass is 0.68, and α uses ⟨√m⟩² = 0.68. Summed over the polar modes, α is 1.04, and with a mean phonon of 73 meV the length √(ħ/2mω) is 8.8 Å. The polaron is bound by 77.2 meV, and its mass is 0.82.", "Holes, at Γ: the conductivity mass is 1.5, and α uses ⟨√m⟩² = 1.2, over 2 bands. Summed over the polar modes, α is 1.37, and with a mean phonon of 74 meV the length √(ħ/2mω) is 6.5 Å. The polaron is bound by 103 meV, and its mass is 2.0. With the band's anisotropy, the coupling is taken to add to the polaron's mass as α = 1.63 would in a round band. By direction and band, the masses run from about 0.42 to 3.7 or more, so one mass stands for them only roughly.", "The remaining notes are on the crystal's structure and ground state.", "The crystal lies 6 meV per atom above another structure of this formula, one from the Materials Project in space group P6_3cm."]}, "run_times": {"this_property": ["r²SCAN DFPT Γ-point phonons, permittivity and Born charges with their ground state (14 atoms, 128 k-points, further k-points of its own for the field's response): 13 s on 16 vCPUs (AMD EPYC).", "r²SCAN single point with band energies, 2 runs (14 atoms, 98 k-points): 9 s (bands at 49 k-points) and 15 s (bands at 42 k-points) on 4 vCPUs (Intel Xeon).", "Together these used 5.1 vCPU-minutes."]}}